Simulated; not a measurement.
{"formula": "Tl2UTe2O8", "space_group": "P-1", "property": "effective masses", "method": {"name": "r²SCAN without spin–orbit coupling or phonons, as the bare bands' conductivity masses, averaged over each edge's carriers at 300 K", "program": "The DFT code and BoltzTraP2 26.3.1"}, "notes": ["A carrier's mass is the harmonic mean over directions.", "The distance to the next band is the least at one k-point, among the states within 0.1 eV of the edge.", "A density-of-states mass gives the effective density of states at 300 K, and can lie under the conductivity mass where a band isn't parabolic.", "Values are capped at 50 mₑ. A heavier mass is only rough, and the interpolation's noise can make it far too light.", "In reality an actinide's 5f bands are much changed by spin–orbit coupling and by correlation, which are left out, so the figures for any edge that is made of them are only a rough guide.", "Coordinates of k are in the reciprocal axes of the conventional cell.", "The remaining notes are on the crystal's structure and ground state.", "Where empty 5f levels set the gap, that in r²SCAN can be far narrower than a hybrid functional's, and we haven't tested it against measurement.", "With spin–orbit coupling a gap in r²SCAN is usually too narrow, so it needn't be nearer the real one than the gap without."], "caution": "Some of these results are doubtful; see the notes after them.", "values": {"electron_mass_mₑ": "over 50", "electron_masses_by_direction_mₑ": {"at 5° from [101]": "over 50", "at 15° from the normal to the ac plane": "over 50", "at 13° from [1−1−1]": "over 50"}, "electron_density_of_states_mass_mₑ": 26, "effective_density_of_conduction_states_at_300_K_per_cm3": 3.3e+21, "conduction_bottom_at": "zone-boundary point k = (0, 0.5, 0)", "distance_to_the_next_conduction_band_eV": 0.1, "hole_mass_mₑ": 3.3, "hole_masses_by_direction_mₑ": {"at 4° from [1−1−1]": 2.4, "at 14° from [01−1]": 2.7, "at 22° from the normal to the bc plane": 8.8}, "hole_density_of_states_mass_mₑ": 4.6, "effective_density_of_valence_states_at_300_K_per_cm3": 2.5e+20, "valence_top_at": "near k = (0.37, −0.07, 0.06)", "distance_to_the_next_valence_band_eV": 0.12}, "structure": {"cell": {"a": 7.519, "b": 8.006, "c": 9.091, "alpha": 92.62, "beta": 108.17, "gamma": 108.26}, "sites": [["Tl", "2i", 0.0343, 0.413, 0.182], ["Tl", "2i", 0.2891, 0.4329, 0.5954], ["U", "2i", 0.1138, 0.9383, 0.2136], ["Te", "2i", 0.3344, 0.9063, 0.6327], ["Te", "2i", 0.3934, 0.287, 0.9832], ["O", "2i", 0.0113, 0.0821, 0.2983], ["O", "2i", 0.1643, 0.7885, 0.4316], ["O", "2i", 0.1718, 0.1404, 0.0461], ["O", "2i", 0.1811, 0.2997, 0.8098], ["O", "2i", 0.2184, 0.8016, 0.1247], ["O", "2i", 0.284, 0.7128, 0.7385], ["O", "2i", 0.4223, 0.1094, 0.377], ["O", "2i", 0.4279, 0.493, 0.1145]], "relaxed_in": "r²SCAN", "starting_structure": "a measured one from the Crystallography Open Database"}, "ground_state": {"method": "r²SCAN", "program": "dft", "energy_above_hull_meV_per_atom": 0, "magnetic_order": "none"}, "notes_on_the_results": {"notes": ["Electrons, whose edge lies at the zone-boundary point k = (0, 0.5, 0): 260 mₑ at 5° from [101], 1600 at 15° from the normal to the ac plane and 2500 at 13° from [1−1−1], with a harmonic mean of 610. Their density-of-states mass, with all bands and valleys, is 25.7 mₑ. At the edge's own wavevector, the next band lies 0.11 eV higher. Among the states within 0.1 eV of the edge, that vertical distance falls to about 0.10 eV.", "HSE06 puts the valence top at zone-boundary point k = (0.5, 0, 0), so the holes' masses may differ from these."], "on_the_method": {"known_error": "We have no test on bands as narrow as its electrons' and holes', whose masses depend strongly on the functional, and whose real carriers often hop as small polarons."}}, "run_times": {"this_property": ["r²SCAN single point with band energies, 6 runs (26 atoms, 3×3×3 k-mesh): from 15 s (bands at 1 k-point) to 89 s (bands at 286 k-points) on 16 vCPUs (AMD EPYC), summing to 5.8 min.", "BoltzTraP2, band interpolation and Boltzmann transport (26 atoms, 11 bands, 375 irreducible k-points): 11 s on 4 vCPUs (AMD EPYC).", "Together these used 94 vCPU-minutes."]}}